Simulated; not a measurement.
{"formula": "Rb2HfI4Br2", "space_group": "I4/mmm", "property": "relaxed structure and formation energy", "method": {"name": "r²SCAN+rVV10", "program": "our DFT code"}, "notes": ["The values with spin–orbit coupling rest on a further run, with no atom moved. All the others leave it out. In our tests on six compounds, our DFT code and VASP differed by 0.01 eV per atom on average in the coupling's effect on the formation energy.", "The hull is built from a list of measured and predicted phases of these elements, in the same method. Most of those were relaxed by a learned potential and then loosely by DFT, which in a few left the potential's cell as it was.", "In our tests the cohesive energies of 22 transition metals missed by 0.4 eV per atom on average, and a compound carries its elements' errors in proportion.", "The formation energy is relative to bcc Rb, hcp Hf, solid I₂ and solid Br₂.", "Our list of phases has no other structure of this formula, so none was compared.", "The gap of a halide in r²SCAN+rVV10 is typically 25 to 35% too narrow, by our tests.", "With spin–orbit coupling a gap in r²SCAN+rVV10 is usually too narrow, so it needn't be nearer the real one than the gap without."], "structure": {"cell": {"a": 8.149, "c": 10.539}, "sites": [["Rb", "4d", 0, 0.5, 0.25], ["Hf", "2a", 0, 0, 0], ["I", "8h", 0.2479, 0.2479, 0], ["Br", "4e", 0, 0, 0.2443]], "relaxed_in": "r²SCAN+rVV10", "before_relaxation": {"source": "a calculated one, made by putting other elements into a structure from the Materials Project or the Crystallography Open Database and relaxing it with the learned potential PET-OMat", "space_group": "I4/m", "cell": {"a": 8.387, "c": 11.101}, "sites": [["Rb", "4d", 0, 0.5, 0.25], ["Hf", "2a", 0, 0, 0], ["I", "8h", 0.2258, 0.2584, 0], ["Br", "4e", 0, 0, 0.2334]]}}, "values": {"formation_energy_eV_per_atom": -1.54, "energy_above_hull_meV_per_atom": 8, "cohesive_energy_eV_per_atom": 3.44, "band_gap_eV": 2.44, "gap_is_direct": true, "least_direct_gap_eV": 2.44, "density_g_per_cm3": 4.82, "volume_Å3_per_atom": 38.88, "magnetic_order": "none", "formation_energy_with_spin_orbit_eV_per_atom": -1.529, "band_gap_with_spin_orbit_eV": 2.28, "least_direct_gap_with_spin_orbit_eV": 2.28, "dimensions_of_bonding": 3, "is_polar": false, "nearest_neighbours_Å": {"Hf–Br": 2.57, "Hf–I": 2.86, "Rb–I": 3.9}, "neighbours": {"Rb": "8 I at 3.90 Å and 4 Br at 4.08 Å [RbI₈Br₄ cuboctahedron]", "Hf": "2 Br at 2.57 Å (180° apart) and 4 I at 2.86 Å [HfBr₂I₄ octahedron]", "I": "1 Hf at 2.86 Å and 4 Rb at 3.90 Å", "Br": "1 Hf at 2.57 Å and 4 Rb at 4.08 Å"}, "lowest_mixture_of_other_formulas": [{"formula": "Rb2HfI6", "space_group": "P2_1/c", "share_of_atoms": 0.667, "formation_energy_eV_per_atom": -1.39, "structure_is_from": "Alexandria"}, {"formula": "Rb2HfBr6", "space_group": "Fm-3m", "share_of_atoms": 0.333, "formation_energy_eV_per_atom": -1.863, "structure_is_by_analogy": true}], "energy_above_that_mixture_meV_per_atom": 8}, "notes_on_the_results": {"notes": ["DFT reaches this structure both by itself and after a learned potential has taken the relaxation's first steps. No distortion of lower symmetry was looked for, except any that an order of spins or orbitals brings, so the crystal may be unstable against one.", "The crystal's relaxation began in space group I4/m with 9 atoms in the primitive cell, and ended within 0.03 Å of the higher symmetry of space group I4/mmm.", "No moments survive from a start with parallel spins.", "The band gap is direct, at Γ."], "on_the_method": {"known_error": "On compounds with a large volume per atom in our tests, it missed measured formation enthalpies by 0.06 eV per atom and volumes by 1.7% on average. Its competing phases and elements may have used any of our builds. Put on one zero, their energies agreed within 0.13 meV per atom in nine of ten, but about one magnetic run in fifty ended in another state."}}, "run_times": {"relaxation_and_ground_state": ["Our DFT code, r²SCAN+rVV10 single point, 3 runs (9 atoms): from 7 s (16 k-points) to 19 s (3×3×3 k-mesh, spin-polarised) on 4 vCPUs (Intel Xeon), summing to 41 s.", "Our DFT code, r²SCAN+rVV10 relaxation, 2 runs (9 atoms): 16 s (16 k-points, 5 steps) and 23 s (3×3×3 k-mesh, 7 steps) on 4 vCPUs (Intel Xeon).", "Our DFT code, r²SCAN+rVV10 relaxation (9 atoms, 5×5×5 k-mesh, 2 steps): 8 s on 16 vCPUs (Intel Xeon).", "Our DFT code, r²SCAN+rVV10 single point with band energies, 2 runs (9 atoms, 3×3×3 k-mesh): 11 s (bands at 13 k-points) and 25 s (bands at 36 k-points) on 4 vCPUs (Intel Xeon).", "Our DFT code, r²SCAN+rVV10+SOC single point with band energies, 2 runs (9 atoms, 16 k-points): 8 s (bands at 7 k-points) and 9 s (with a search for the band edges over many further k-points) on 16 vCPUs (Intel Xeon).", "Together these used 14 vCPU-minutes."]}}